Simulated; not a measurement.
{"material": "amorphous Sb₂₀Ge₁₄Se₅₀S₁₆", "nominal_atomic_percent": {"Ge": 14.0, "S": 16.0, "Sb": 20.0, "Se": 50.0}, "how_its_cells_were_made": "A learned potential (a NEP) cooled 6 melts of about 100 atoms (starting temperature 1200 K) at 0.7 K/ps, under 0.3 GPa, and another, PET-MAD, annealed them. VASP, in r²SCAN+rVV10 without spin, then relaxed each glass's atoms and volume at 0 K. The melts were cooled under a load, which was chosen to bring six trial glasses near their measured densities. So fast a quench leaves more disorder than a real glass has, and the composition may really crystallise or unmix.", "cell": "Number 4 of 6. One cell's values scatter about the glass's.", "atoms_in_the_cell": {"Ge": 14, "S": 16, "Sb": 20, "Se": 50}, "structure": {"method": "A learned potential's quench, last relaxed in r²SCAN+rVV10 by our DFT code.", "cubic_cell_side_angstrom": 14.338, "positions_angstrom": {"Ge": [[10.14, 6.88, 7.32], [7.21, 7.12, 5.34], [1.35, 1.68, 2.92], [12.08, 10.52, 0.45], [12.52, 2.11, 1.5], [5.43, 3.73, 11.28], [9.15, 10.34, 4.66], [2.52, 10.79, 7.24], [6.99, 0.83, 6.19], [9.22, 1.79, 14.16], [1.53, 4.29, 5.51], [13.09, 0.11, 9.11], [12.2, 4.87, 6.59], [10.78, 5.0, 0.06]], "S": [[12.11, 6.28, 13.21], [7.36, 4.1, 12.28], [2.97, 14.2, 12.96], [5.52, 1.61, 10.62], [0.61, 5.4, 3.83], [8.6, 8.26, 3.99], [14.15, 12.55, 12.27], [8.14, 5.99, 7.02], [13.53, 1.31, 3.35], [6.78, 2.93, 6.9], [9.11, 0.33, 5.62], [2.18, 2.2, 4.93], [9.85, 8.35, 12.23], [0.9, 13.89, 9.57], [13.69, 7.58, 9.86], [11.14, 5.31, 8.55]], "Sb": [[7.62, 6.19, 10.82], [1.65, 6.52, 9.88], [2.58, 6.84, 3.22], [1.78, 10.95, 2.96], [0.84, 2.51, 11.08], [5.21, 3.64, 5.04], [1.09, 13.34, 14.25], [7.53, 0.23, 2.44], [7.98, 1.63, 10.46], [13.92, 9.33, 7.29], [4.17, 0.98, 0.47], [11.25, 12.71, 3.67], [13.25, 7.39, 0.76], [9.08, 10.38, 11.04], [11.98, 13.71, 12.42], [4.66, 5.44, 0.32], [4.55, 9.32, 10.28], [5.75, 10.35, 4.63], [8.24, 8.31, 14.08], [10.48, 1.62, 7.22]], "Se": [[1.68, 3.15, 1.09], [6.21, 7.55, 12.52], [7.52, 2.62, 1.25], [5.66, 0.42, 4.26], [11.77, 4.28, 2.11], [0.03, 4.3, 7.37], [0.34, 5.0, 11.56], [3.54, 5.2, 6.38], [8.02, 13.61, 9.19], [5.47, 5.38, 9.56], [9.22, 11.5, 2.56], [5.09, 11.26, 11.95], [3.74, 11.75, 5.42], [12.63, 0.21, 6.79], [10.49, 11.79, 13.54], [13.74, 9.44, 13.51], [6.6, 5.48, 3.77], [11.66, 6.92, 5.49], [11.13, 8.73, 1.65], [2.58, 8.25, 11.6], [2.1, 8.46, 7.18], [13.88, 9.78, 9.81], [8.76, 5.93, 0.78], [1.93, 0.7, 8.02], [5.93, 13.4, 0.81], [3.49, 11.51, 9.24], [10.75, 0.53, 1.21], [7.62, 11.41, 6.07], [7.26, 11.06, 12.82], [3.78, 3.98, 2.31], [5.35, 8.32, 6.19], [2.45, 2.82, 9.04], [9.85, 9.11, 8.1], [3.61, 3.97, 12.76], [10.59, 3.2, 12.89], [2.79, 14.18, 2.47], [12.76, 2.25, 10.06], [4.03, 10.5, 1.76], [2.1, 10.63, 0.3], [8.53, 0.17, 12.56], [7.69, 9.04, 9.15], [13.12, 12.07, 1.95], [11.39, 10.68, 5.33], [11.52, 12.91, 9.98], [0.67, 8.68, 3.42], [0.43, 11.72, 6.57], [10.94, 3.3, 5.34], [14.02, 1.9, 14.06], [6.09, 13.72, 7.87], [2.54, 6.96, 0.61]]}}, "density": {"method": "The volume that VASP's r²SCAN+rVV10 gave after the learned potential's quench.", "known_error": "It was about 4% under the measured density in 32 chalcogenide glasses and films.", "g_per_cm3": 4.46}, "thermal_conductivity": {"method": "Calculated by the harmonic theory of Allen and Feldman, in r²SCAN+rVV10 without spin, by our plane-wave PAW DFT code. That relaxed the cell's atoms again at its volume, to 0.003 eV/Å, and found its force constants by perturbation theory, at 300 eV and Γ. They were interpolated to 4×4×4 wavevectors, with the long-ranged forces of the Born charges. A mode's diffusivity sums its couplings to the others by the heat flux, and we gave that sum's delta function a Gaussian's standard deviation of 0.4 meV, which is four spacings of the lower half of the modes. The modes have Bose–Einstein statistics, and the structure is frozen at every temperature. Anharmonicity, the long free paths of sound waves, any electrons' heat and a film's interfaces are left out.", "known_error": "It usually reads low, and it failed its check on changes. For about 35 chalcogenide glasses and films at room temperature, it gave a median of about 0.75 of the measured value, and 0.6 to 1.15 for eight in ten. Most bulk selenides read about 0.7, as did Ge₂Sb₂Te₅, the best-measured film, while one laboratory's films and two Te-rich glasses mostly read high. It followed the changes among bulk Ge–Ga–Se glasses, but among like tellurides it did worse than assuming none. Other temperatures are unchecked, and many such glasses soften or crystallise below 600 K.", "at_300_k_w_per_m_k": 0.146, "along_x_y_and_z_at_300_k_w_per_m_k": [0.165, 0.151, 0.123], "by_temperature_w_per_m_k": {"100 K": 0.131, "150 K": 0.14, "200 K": 0.143, "250 K": 0.145, "300 K": 0.146, "400 K": 0.147, "500 K": 0.148, "600 K": 0.148}}, "dielectric_response": {"method": "Perturbation theory in r²SCAN+rVV10 by our DFT code, on one shifted k-point, with the ions' part from the harmonic modes at Γ. One soft mode can dominate that part in a cell.", "known_error": "These weren't checked against measurements, and defect levels in a quenched cell's gap can inflate them. In 99 chalcogenide cells the electronic constant was a median 6% above that of a method in VASP, and the static one 9%.", "electronic_dielectric_constant": 7.64, "static_dielectric_constant": 14.6, "mean_born_charges_e": {"Ge": 2.65, "S": -1.64, "Sb": 2.77, "Se": -1.32}}, "run_times": ["r²SCAN+rVV10 relaxation, perturbation theory with a field and Allen–Feldman sums in our DFT code (100 atoms): 946 s on 16 vCPUs (AMD EPYC)."]}